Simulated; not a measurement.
{"formula": "V4AlC2S", "space_group": "P-6m2", "property": "relaxed structure and formation energy", "method": {"name": "r²SCAN", "program": "dft", "known_error": "On alloys and other crystals with few anions or none in our tests, it missed measured formation enthalpies by 0.05 eV per atom and volumes by 1.5% on average. Its competing phases and elements may have used any of our builds. Put on one zero, their energies agreed within 0.13 meV per atom in nine of ten, but about one magnetic run in fifty ended in another state."}, "notes": ["A learned potential took the relaxation's first steps, and DFT finished it. No distortion of lower symmetry was looked for, except any that an order of spins or orbitals brings, so the crystal may be unstable against one.", "The hull is built from a list of measured and predicted phases of these elements, in the same method. Most of those were relaxed by a learned potential and then loosely by DFT, which in a few left the potential's cell as it was.", "In our tests the cohesive energies of 22 transition metals missed by 0.4 eV per atom on average, and a compound carries its elements' errors in proportion.", "The states at the Fermi level are averaged over about 0.1 eV.", "A label such as V1 counts that element's sites, in the structure's order.", "Our list of phases has no other structure of this formula, so none was compared."], "structure": {"cell": {"a": 3, "c": 11.855}, "sites": [["V", "2g", 0, 0, 0.3612], ["V", "2h", "1/3", "2/3", 0.1807], ["Al", "1a", 0, 0, 0], ["C", "2i", "2/3", "1/3", 0.2668], ["S", "1d", "1/3", "2/3", 0.5]], "relaxed_in": "r²SCAN", "before_relaxation": {"source": "a calculated one from the Open Quantum Materials Database", "space_group": "P-6m2", "cell": {"a": 2.998, "c": 11.929}, "sites": [["V", "2g", 0, 0, 0.3599], ["V", "2h", "1/3", "2/3", 0.1794], ["Al", "1a", 0, 0, 0], ["C", "2i", "2/3", "1/3", 0.266], ["S", "1d", "1/3", "2/3", 0.5]]}}, "values": {"formation_energy_eV_per_atom": -0.702, "energy_above_hull_meV_per_atom": 94, "cohesive_energy_eV_per_atom": 5.76, "band_gap_eV": 0.0, "states_at_fermi_level_per_eV_per_atom": 0.65, "unenhanced_sommerfeld_coefficient_mJ_per_K2_per_mol_of_atoms": 1.53, "density_g_per_cm3": 5.15, "volume_Å3_per_atom": 11.55, "magnetic_order": "none", "dimensions_of_bonding": 3, "is_polar": false, "nearest_neighbours_Å": {"V–C": 2.01, "V–S": 2.39, "V–Al": 2.75}, "neighbours": {"V1": "3 C at 2.06 Å, 3 S at 2.39 Å and 10 V (3 at 2.75, 6 at 3.00 and 1 at 3.29 Å) [VC₃S₃ octahedron, angles 78 to 94°]", "V2": "3 C at 2.01 Å, 9 V (3 at 2.75 and 6 at 3.00 Å) and 3 Al at 2.75 Å", "Al": "6 V at 2.75 Å and 6 Al at 3.00 Å [anticuboctahedron]", "C": "6 V (3 at 2.01 and 3 at 2.06 Å)", "S": "6 V at 2.39 Å"}, "lowest_mixture_of_other_formulas": [{"formula": "V12Al3C8", "space_group": "P6_3/mcm", "share_of_atoms": 0.616, "formation_energy_eV_per_atom": -0.636, "structure_is_from": "the Materials Project"}, {"formula": "VS", "space_group": "P6_3/mmc", "share_of_atoms": 0.226, "formation_energy_eV_per_atom": -1.319, "structure_is_from": "the Materials Project"}, {"formula": "V2AlC", "space_group": "P6_3/mmc", "share_of_atoms": 0.131, "formation_energy_eV_per_atom": -0.59, "structure_is_from": "the Materials Project"}, {"formula": "Al4CS4", "space_group": "I-4", "share_of_atoms": 0.027, "formation_energy_eV_per_atom": -1.065, "structure_is_from": "our own calculations"}], "energy_above_that_mixture_meV_per_atom": 94}, "notes_on_the_results": {"notes": ["Through its 3 C and 3 S, V1 shares a face with 1 V, edges with 9 V, and corners with 9 V (V–C/S–V 137 to 178°). Through its 3 C, V2 shares edges with 3 V, and corners with 9 V (V–C–V 96 to 178°). That count leaves out Al.", "The formation energy is relative to bcc V, fcc Al, graphite and orthorhombic S₈.", "Weak moments appear on a coarse mesh of k-points, but not on the finest."]}, "run_times": {"relaxation_and_ground_state": ["The learned potential PET-OMat, first guess at the structure, which DFT may not use (8 atoms): 9 s on 4 vCPUs (AMD EPYC).", "r²SCAN single point, 13 runs: from 7 s (8 atoms, 676 k-points, light settings) to 35 s (8 atoms, 1,280 k-points, spin-polarised) on 4 vCPUs, summing to 4.0 min.", "r²SCAN single point (16 atoms, 392 k-points, spin-polarised, light settings): 16 s on 16 vCPUs (AMD EPYC).", "r²SCAN relaxation (8 atoms, 588 k-points, spin-polarised, 7 steps): 21 s on 16 vCPUs (AMD EPYC).", "r²SCAN single point with band energies (8 atoms, 676 k-points, bands at 216 k-points): 25 s on 4 vCPUs (Intel Xeon).", "Together these used 28 vCPU-minutes."]}}